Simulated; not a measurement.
{"formula": "MnF2", "space_group": "P4_2/mnm", "property": "infrared spectrum", "method": {"name": "r²SCAN+U (U = 1.7 eV on Mn), from the harmonic vibrations at Γ and the Born charges, with those charges from Berry phases, and with the electronic permittivity in HSE06", "program": "dft", "known_error": "In our tests of r²SCAN on 200 measured infrared and Raman lines of 41 crystals, half of the frequencies were within 1.6% and nine in ten within 7%, soft ones worst, but no intensity was compared with a measurement; none of those tests was on a magnet."}, "notes": ["In our tests HSE06's electronic permittivity was 5% below the measured one in MnO, and 7 to 25% below PBEsol+U's in four oxides.", "By symmetry, the optical modes are A1g + B1g + B2g + Eg, seen in Raman spectra alone; A2u + 3Eu, seen in infrared spectra alone; and A2g + 2B1u, seen in neither.", "The lines are at their harmonic, transverse frequencies. Stability away from Γ wasn't calculated. Intensities are areas, averaged over directions and for a mole of the formula as it's written. A relative one has the largest as 100, and is null where symmetry forbids the line. Brackets give the direction of the field that is absorbed. Only the main shares of the kinetic energy are given.", "The remaining notes are on the crystal's structure and ground state.", "In our tests on five chlorides and bromides, the gap in r²SCAN with a U was up to 1.5 eV too narrow. We have tested no fluoride, whose gap may be several eV too narrow.", "r²SCAN+U can choose the wrong magnetic order, or give one to a crystal that really has none."], "caution": "Some of these results are doubtful; see the notes after them.", "structure": {"cell": {"a": 4.887, "c": 3.319}, "sites": [["Mn", "2a", 0, 0, 0], ["F", "4f", 0.3051, 0.3051, 0]], "relaxed_in": "r²SCAN+U (U = 1.7 eV on Mn)", "starting_structure": "a measured one from the Crystallography Open Database"}, "values": {"infrared_active_lines": 4, "strongest_line_cm-1": 358, "its_intensity_km_per_mol": 340, "total_intensity_km_per_mol": 755, "highest_polar_longitudinal_frequency_cm-1": 495, "lines": [{"frequency_cm-1": 51, "symmetry": "B1g", "relative_intensity": null, "raman_active": true, "kinetic_energy": "F 100%"}, {"frequency_cm-1": 118, "symmetry": "B1u", "relative_intensity": null, "raman_active": false, "kinetic_energy": "Mn 76%, F 24%"}, {"frequency_cm-1": 152, "symmetry": "Eu (⊥ c)", "relative_intensity": 39, "raman_active": false, "kinetic_energy": "F 75%, Mn 25%"}, {"frequency_cm-1": 218, "symmetry": "A2g", "relative_intensity": null, "raman_active": false, "kinetic_energy": "F 100%"}, {"frequency_cm-1": 238, "symmetry": "Eg", "relative_intensity": null, "raman_active": true, "kinetic_energy": "F 100%"}, {"frequency_cm-1": 255, "symmetry": "Eu (⊥ c)", "relative_intensity": 2, "raman_active": false, "kinetic_energy": "Mn 98%"}, {"frequency_cm-1": 286, "symmetry": "A2u (∥ c)", "relative_intensity": 81, "raman_active": false, "kinetic_energy": "F 59%, Mn 41%", "motion": "stretches Mn–F"}, {"frequency_cm-1": 324, "symmetry": "B1u", "relative_intensity": null, "raman_active": false, "kinetic_energy": "F 76%, Mn 24%", "motion": "stretches Mn–F"}, {"frequency_cm-1": 334, "symmetry": "A1g", "relative_intensity": null, "raman_active": true, "kinetic_energy": "F 100%", "motion": "stretches Mn–F"}, {"frequency_cm-1": 358, "symmetry": "Eu (⊥ c)", "relative_intensity": 100, "raman_active": false, "kinetic_energy": "F 82%, Mn 18%", "motion": "stretches Mn–F"}, {"frequency_cm-1": 475, "symmetry": "B2g", "relative_intensity": null, "raman_active": true, "kinetic_energy": "F 100%", "motion": "stretches Mn–F"}]}, "measured": ["The measured highest Raman-active phonon that isn't an LO mode is 476 cm⁻¹, at room temperature, by Raman scattering, on a single crystal (Porto et al., Physical Review, 1967).", "A measured frequency includes anharmonicity, which a harmonic one leaves out, and a mode that the measurement doesn't see can lie higher."], "ground_state": {"method": "r²SCAN+U", "program": "dft", "energy_above_hull_meV_per_atom": 0, "magnetic_order": "antiferromagnetic"}, "notes_on_the_results": {"notes": ["Only a few kinds of bond are examined in naming a mode's motion, so it may also stretch others. The measured lines, matched by symmetry and order, are as quoted by Schleck et al. (arXiv:0910.3137; at 5 K) and from Schleck et al. (arXiv:0910.3137; at 300 K).", "The second strongest line, at 286 cm⁻¹, is 81% as strong as the strongest, so a small error could make them change places.", "The Born charges, as means over directions and each element's atoms, are 2.34 for Mn and −1.17 for F. A line's dipole needn't follow from the mean Born charges, since their principal values run from −1.55 to −0.70 for F."]}, "run_times": {"this_property": ["r²SCAN+U finite-difference Γ-point phonons with their ground state (6 atoms, 175 k-points, spin-polarised): 66 s on 16 vCPUs (AMD EPYC).", "r²SCAN+U single point with Berry-phase polarisation, 6 runs (6 atoms, 175 k-points, spin-polarised): 15 to 92 s each on 4 vCPUs (AMD EPYC), summing to 3.8 min.", "HSE06 single point (6 atoms, 45 k-points, spin-polarised): 9 s on 16 vCPUs (AMD EPYC).", "HSE06 DFPT permittivity and Born charges with their ground state (6 atoms, 45 k-points, 96-point k-mesh for the field's response in a reduced basis, 360-point k-mesh for the sum of the electric susceptibility, 36-point k-mesh for the exact exchange in that response, spin-polarised): 9.4 min on 16 vCPUs (AMD EPYC).", "Together these used 3.1 vCPU-hours."]}}